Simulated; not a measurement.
{"formula": "ZnTe", "space_group": "F-43m", "property": "point defect", "of": {"defect": "Te vacancy"}, "method": {"name": "HSE06 supercell at one k-point, with the atoms relaxed from where r²SCAN+rVV10 left them after a search in PBEsol, and corrected for its size, with r²SCAN+rVV10's changes of energy in a larger supercell of 128 atoms", "program": "VASP 6.6.1, with our DFT code for the band gap and the permittivities, and pydefect 0.10.1 for the correction", "known_error": "Seven anion vacancies' levels were 0.5 eV from measured ones on average; those tests had no larger supercell and no relaxation in the hybrid."}, "notes": ["Charges from +2 to 0 were calculated, in a supercell of 54 atoms whose images lie 12.9 Å apart. There, at one mean-value k-point, away from Γ, VASP relaxed seven defect structures with PBEsol, and then, with r²SCAN+rVV10, the best at each charge that the defect held. A relaxation stops, often at its first step in the second functional, once it is predicted to gain under 4 meV more in the first or 8 meV in the second, and that gain is counted. One that runs out of steps may have up to 50 meV left. The size correction (after Kumagai and Oba) uses a static permittivity of 10.3.", "Only the nearest neighbours are listed, so longer bonds may be left out.", "The remaining notes are on the crystal's structure and ground state.", "The gap in r²SCAN+rVV10 is typically 20 to 30% too narrow, by our tests.", "With spin–orbit coupling a gap in r²SCAN+rVV10 is usually too narrow, so it needn't be nearer the real one than the gap without."], "caution": "Some of these results are doubtful; see the notes after them.", "values": {"host_band_gap_eV": 2.32, "stable_charges": null, "transition_levels": [{"charges": "+2/0", "above_valence_band_eV": 1.02, "below_conduction_band_eV": 1.3}]}, "structure": {"cell": {"a": 6.082}, "sites": [["Zn", "4a", 0, 0, 0], ["Te", "4c", 0.25, 0.25, 0.25]], "relaxed_in": "r²SCAN+rVV10", "starting_structure": "a measured one from the Crystallography Open Database"}, "ground_state": {"method": "r²SCAN+rVV10", "program": "our DFT code", "energy_above_hull_meV_per_atom": 0, "magnetic_order": "none"}, "notes_on_the_results": {"notes": ["VASP then relaxed the perfect cell and three of the defect's structures in HSE06, on the same lattice but without dispersion forces. The perfect cell's atoms hardly moved. The valence-band top is the perfect cell's highest level, moved by r²SCAN's step from its k-point to the true top, and the gap of 2.3 eV is HSE06's by our DFT code. These values leave out spin–orbit coupling, which narrows the ground state's gap by 0.28 eV.", "The study in r²SCAN has these doubts. A separate search, for the crystal's doping limits, found this defect lower in the first supercell, with a formation energy at the valence-band top of 4.35 eV at a charge of −1, 5.52 eV at −2 and 7.84 eV at −3. So which charges are stable isn't settled, nor is any level or energy that this undercuts. With the Fermi level at the conduction-band bottom, Zn on Te's site and a distant vacancy of Zn together cost 2.2 eV less, so there this vacancy may turn into such a pair. The hybrid started only from its structures, so a level beside a charge of −1, −2 and −3 isn't settled here either.", "With r²SCAN+rVV10, VASP also relaxed the states that are stable or nearly so in a larger supercell, of 128 atoms whose images lie 17.2 Å apart, and corrected them likewise. That changed their energies by −0.04 eV at +2, +0.05 eV at +1 and +0.02 eV at 0. HSE06 wasn't run in that cell, and its energies at those charges are given the same changes.", "As the Fermi level rises through the gap, the defect's charge seems to go from +2 to 0. (+2/0) lies 1.02 eV above the valence-band top and 1.30 eV below the conduction-band bottom. It takes more than one electron at once (negative U), and there the charge +1 lies 0.51 eV higher. No negative state was found to be stable in the gap.", "Counting from the valence-band top, the study from r²SCAN+rVV10's energies, in the same gap, has (+2/0) at 0.85 eV.", "At a charge of +2, its 4 nearest Zn (at first 2.63 Å away) move about 0.6 Å outwards. At a charge of 0, one Zn atom nearby moves 1.0 Å towards the site, and then has 1 Zn at 2.56 Å and 2 Te at 2.77 Å, while 3 other Zn atoms move 0.5 to 0.8 Å.", "The defect's own relaxation in HSE06 gained 0.00 eV at +2, 0.01 eV at +1 and 0.01 eV at 0.", "No run was made at a negative charge, since the search stops where PBEsol shows no level of the defect's own for more electrons, so such a state isn't ruled out."]}, "run_times": {"this_property": ["Our DFT code, r²SCAN single point, 2 runs (2 atoms): 4 s (6×6×6 k-mesh) and 5 s (9×9×9 k-mesh) on 4 vCPUs (AMD EPYC).", "Our DFT code, r²SCAN single point with band energies, 3 runs (2 atoms): from 3 s (6×6×6 k-mesh, bands at 9 k-points) to 4 s (6×6×6 k-mesh, bands at 45 k-points) on 4 vCPUs (AMD EPYC), summing to 10 s.", "Our DFT code, HSE06 single point with band energies (2 atoms, 6×6×6 k-mesh, bands at 3 k-points): 14 s on 16 vCPUs (AMD EPYC).", "Our DFT code, r²SCAN DFPT Γ-point phonons, permittivity and Born charges with their ground state (2 atoms, 7×7×7 k-mesh, 7×7×7 k-mesh for the density and further k-points of its own for the field's response): 13 s on 4 vCPUs (AMD EPYC).", "pydefect, finite-size charge corrections, 10 runs: 2 to 3 s each on 4 vCPUs, summing to 22 s.", "Its runs, timed or not, include those on the perfect crystal, and the semilocal search for the defect's structures."]}}